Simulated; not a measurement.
{"formula": "WIr", "space_group": "Pmma", "property": "vacancy", "of": {"defect": "W vacancy", "charge": 0}, "method": {"name": "r²SCAN supercell, relaxed in a fixed cell", "program": "dft", "known_error": "In 25 pure metals the vacancy's energy was 0.3 eV from the measured one on average and up to 1.1 eV off; no alloy or metallic compound was checked, and of magnetic compounds only two oxides, whose O vacancies were 0.3 and 0.9 eV too high."}, "notes": ["It is in a supercell of 48 atoms that repeats every 9.6 Å.", "In the compound the chemical potential of W is at most its element's, and wherever it is lower, the vacancy costs less by as much.", "The values leave out spin–orbit coupling."], "values": {"formation_energy_with_its_atom_put_in_its_element_eV": 3.34, "the_same_with_no_atom_moved_eV": 3.64, "element_as": "bcc W (space group Im-3m)", "change_of_net_moment_muB": 0.0}, "structure": {"cell": {"a": 4.456, "b": 2.766, "c": 4.827}, "sites": [["W", "2e", 0.25, 0, 0.1724], ["Ir", "2f", 0.25, 0.5, 0.6768]], "relaxed_in": "r²SCAN", "starting_structure": "a measured one from the Crystallography Open Database"}, "ground_state": {"method": "r²SCAN", "program": "dft", "energy_above_hull_meV_per_atom": 0, "magnetic_order": "none"}, "notes_on_the_results": {"notes": ["Relaxing moves the nearest atoms: 8 Ir by under 0.01 Å on average; 4 W by 0.07 Å inwards on average.", "A learned potential (PET-OMat) gave DFT its first guess, and found no other low minimum by pushing the atoms around this vacancy."]}, "run_times": {"this_property": ["The learned potential PET-OMat, relaxations of a supercell with a vacancy (47 atoms, 1 defect position): 18 s on 16 vCPUs (AMD EPYC).", "r²SCAN relaxation in a fixed cell, 2 runs (3×3×3 k-mesh): 42 s (48 atoms, 4 steps) and 56 s (47 atoms, 6 steps) on 16 vCPUs (AMD EPYC).", "r²SCAN single point, 4 runs (47 atoms): from 30 s (3×3×3 k-mesh) to 2.4 min (6×6×6 k-mesh) on 16 vCPUs (AMD EPYC), summing to 4.9 min.", "r²SCAN single point, 2 runs (4 atoms): 6 s (324 k-points) and 15 s (2,592 k-points) on 4 vCPUs (AMD EPYC).", "Together these used 1.8 vCPU-hours.", "Its runs, timed or not, include those on the perfect crystal, but not any shared ones behind its element's energy."]}}